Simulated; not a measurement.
{"formula": "Y5GaTe4", "space_group": "I4/m", "property": "band gap", "method": {"name": "HSE06, without phonons or spin–orbit coupling, but for the values that name the coupling", "program": "dft", "known_error": "In our tests HSE06 closed several narrow gaps, of up to 0.3 eV, and an optical one of 0.75 eV. A zero can also be false where the real crystal has a lower symmetry."}, "notes": ["The calculation keeps the crystal's symmetry, so it could miss a gap that needs orbitals or charges to order, or atoms to pair."], "values": {"band_gap_eV": 0.0, "band_gap_with_spin_orbit_eV": 0.0}, "structure": {"cell": {"a": 9.676, "c": 6.088}, "sites": [["Y", "2a", 0, 0, 0], ["Y", "8h", 0.2228, 0.4042, 0], ["Ga", "2b", 0, 0, 0.5], ["Te", "8h", 0.0923, 0.695, 0]], "relaxed_in": "r²SCAN+rVV10", "starting_structure": "a calculated one from the Alexandria database"}, "ground_state": {"method": "r²SCAN+rVV10", "program": "dft", "energy_above_hull_meV_per_atom": 7, "band_gap_eV": 0.0, "band_gap_with_spin_orbit_eV": 0.0, "magnetic_order": "none"}, "notes_on_the_results": {"notes": ["When HSE06 is made self-consistent with spin–orbit coupling, there is still no gap."]}, "run_times": {"this_property": ["HSE06 single point with band energies (10 atoms, 81 k-points, bands at 6 k-points): 35 s on 16 vCPUs (AMD EPYC).", "r²SCAN+SOC single point with band energies (10 atoms, 96 k-points, with a search for the band edges over many further k-points): 37 s on 16 vCPUs (AMD EPYC).", "HSE06+SOC single point with band energies (10 atoms, 81 k-points, bands at 3 k-points): 2.7 min on 32 vCPUs (AMD EPYC).", "r²SCAN single point, 2 runs (10 atoms): 7 s (32 k-points) and 13 s (320 k-points) on 4 vCPUs (AMD EPYC).", "r²SCAN single point with band energies (10 atoms, 160 k-points, bands at 112 k-points): 9 s on 16 vCPUs (AMD EPYC).", "Together these used 1.8 vCPU-hours."]}}